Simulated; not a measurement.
{"series": "AlH2(Cp)* → AlH(Cp)* + H* (Cp is cyclopentadienyl, C5H5), on the clean faces of conductors", "what_changes": "the face", "about": "These values are gathered from the members' own records, and the series may have further members that aren't given here. A pair of members is compared in the methods that have both. The methods disagree on it if two put it in opposite orders, each by more than any stated margin, and it's otherwise too close to tell if one is within that margin. Signs are counted likewise. A percentage is null where the mean size is within the margin. Agreement between methods doesn't show that they're right.", "quantities": [{"quantity": "the reaction's energy, in eV", "methods_and_checks": ["Plane-wave PAW DFT. rev-vdW-DF2 made the structures and vibrations, from starts that learned potentials proposed, and r²SCAN+rVV10, optB88-vdW and RPBE are single points on those structures. optB88-vdW is close kin to rev-vdW-DF2, so their agreement shows little, and RPBE has no dispersion, so it binds large fragments too weakly. A star marks what is adsorbed. Each fragment is alone in its cell on a clean face, where a film that grows is crowded and rough. Energies are electronic, with no zero-point energy unless they say so. Against 9 binding energies of H, O and small molecules on Ru, Rh and Ir, derived from measurements, the mean absolute error was 0.33 eV (29% of the mean size) in rev-vdW-DF2, 0.49 (43%) in r²SCAN+rVV10, 0.33 (29%) in optB88-vdW and 0.29 (25%) in RPBE. In rev-vdW-DF2, all of them were too strong. RPBE's error is mostly that of NH₃ and two alkanes, which it binds too weakly or not at all. In rev-vdW-DF2, 7 differences between them of over 0.2 eV (0.61 on average) were 25% off, and 100% had the right sign. So rev-vdW-DF2 missed our pass mark (0.2 eV and 25%, with differences under 50% off and 85% right in sign). Trends between faces are barely tested. No measured case had a halogen, a precursor or a large ligand, or was on Mo or a compound. In all 26 whole reactions that were checked against tabulated enthalpies (of metal halides, carbonyls and RuO₄), all four methods put the way from the gaseous precursor to the film too far uphill, by a mean 1.6 to 1.9 eV a molecule (47% to 57% of the mean size). Their spread doesn't show this error, and how it's shared among the steps is unknown."], "members": [{"member": "Al₃Sc(111)", "rev-vdW-DF2": -0.59, "r²SCAN+rVV10": -0.7, "optB88-vdW": -0.51, "RPBE": -0.82}, {"member": "Al₃Ta(110)", "rev-vdW-DF2": 0.76, "r²SCAN+rVV10": 0.83, "optB88-vdW": 0.78, "RPBE": 0.71}, {"member": "Al₃Ti(110)", "rev-vdW-DF2": 0.13, "r²SCAN+rVV10": 0.14, "optB88-vdW": 0.17, "RPBE": 0.17}, {"member": "CoAl(110)", "note": "AlH2(Cp)* has a ring that lies on the slab, and holds its Al by only one carbon, so it's well on the way to splitting. AlH(Cp)* has a ring that lies on the slab, and holds its Al by only one carbon, so it's well on the way to splitting.", "rev-vdW-DF2": -0.08, "r²SCAN+rVV10": -0.09, "optB88-vdW": 0.01, "RPBE": 0.01}, {"member": "D0₂₃-ZrAl₃(110)", "rev-vdW-DF2": 0.22, "r²SCAN+rVV10": 0.24, "optB88-vdW": 0.25, "RPBE": 0.17}, {"member": "IrAl(110)", "note": "AlH2(Cp)* is 1.37 eV higher in rev-vdW-DF2 in the lowest pose found with no bond past the usual limit. AlH2(Cp)* has a ring that lies on the slab, and holds its Al by only one carbon, so it's well on the way to splitting. AlH(Cp)* has a ring that lies on the slab, and holds its Al by only one carbon, so it's well on the way to splitting.", "rev-vdW-DF2": -0.01, "r²SCAN+rVV10": 0.01, "optB88-vdW": -0.01, "RPBE": -0.01}, {"member": "NiAl(100)", "note": "AlH2(Cp)* has a ring that lies on the slab, and holds its Al by only one carbon, so it's well on the way to splitting. AlH(Cp)* has a ring that lies on the slab, and holds its Al by only one carbon, so it's well on the way to splitting.", "r²SCAN+rVV10": 0.02, "optB88-vdW": -0.1, "RPBE": -0.06}, {"member": "NiAl(110)", "rev-vdW-DF2": -0.13, "r²SCAN+rVV10": -0.13, "optB88-vdW": -0.14, "RPBE": -0.04}, {"member": "Ni₂Al₃(10-11)", "note": "AlH2(Cp)* has a ring that lies on the slab, and holds its Al by only one carbon, so it's well on the way to splitting.", "rev-vdW-DF2": -0.02, "r²SCAN+rVV10": 0.08, "RPBE": -0.33}, {"member": "RhAl(110)", "note": "AlH2(Cp)* has a ring that lies on the slab, and holds its Al by only one carbon, so it's well on the way to splitting. AlH(Cp)* has a ring that lies on the slab, and holds its Al by only one carbon, so it's well on the way to splitting.", "rev-vdW-DF2": -0.01, "r²SCAN+rVV10": 0.01, "optB88-vdW": 0.01, "RPBE": 0.0}, {"member": "RuAl(100)", "rev-vdW-DF2": 0.77, "r²SCAN+rVV10": 0.93, "optB88-vdW": 0.75, "RPBE": 0.66}, {"member": "RuAl(110)", "note": "AlH2(Cp)* has a ring that lies on the slab, and holds its Al by only one carbon, so it's well on the way to splitting. AlH(Cp)* has a ring that lies on the slab, and holds its Al by only one carbon, so it's well on the way to splitting.", "r²SCAN+rVV10": 0.08, "optB88-vdW": 0.1, "RPBE": 0.1}, {"member": "γ-TiAl(110)", "note": "AlH2(Cp)* is 0.12 eV higher in rev-vdW-DF2 in the lowest pose found with no bond past the usual limit.", "rev-vdW-DF2": -0.31, "r²SCAN+rVV10": -0.36, "optB88-vdW": -0.29, "RPBE": -0.32}, {"member": "η₂-CuAl(001)", "rev-vdW-DF2": 0.23, "r²SCAN+rVV10": 0.42, "optB88-vdW": 0.17, "RPBE": 0.21}, {"member": "θ-CuAl₂(001)", "rev-vdW-DF2": 0.18, "r²SCAN+rVV10": 0.34, "optB88-vdW": 0.15}, {"member": "θ-CuAl₂(101)", "rev-vdW-DF2": -0.27, "r²SCAN+rVV10": -0.39, "optB88-vdW": -0.19, "RPBE": -0.58}]}, {"quantity": "the barrier, as the rise from the reactants to the highest of them, the top and the products, in eV", "methods_and_checks": ["Plane-wave PAW DFT. rev-vdW-DF2 made the structures and vibrations, from starts that learned potentials proposed, and r²SCAN+rVV10, optB88-vdW and RPBE are single points on those structures. optB88-vdW is close kin to rev-vdW-DF2, so their agreement shows little, and RPBE has no dispersion, so it binds large fragments too weakly. A star marks what is adsorbed. Each fragment is alone in its cell on a clean face, where a film that grows is crowded and rough. Energies are electronic, with no zero-point energy unless they say so. Against 15 barriers of small molecules on Ru, Rh, Ir and NiAl, derived from measurements (three are those of functionals that match molecular beams, one of them RPBE), the mean absolute error was 0.41 eV (46% of the mean size) in rev-vdW-DF2, 0.50 (55%) in r²SCAN+rVV10, 0.35 (39%) in optB88-vdW and 0.16 (18%) in RPBE. On average rev-vdW-DF2 put the 7 from the gas 0.56 eV (77%) too low, the 5 splittings on the surface 0.29 eV (31%) too low and the 3 recombinations 0.28 eV (22%) too high. In rev-vdW-DF2, 29 differences between them of over 0.2 eV (0.87 on average) were 58% off, and 86% had the right sign. So rev-vdW-DF2 missed our pass mark (0.2 eV and 25%, with differences under 50% off and 85% right in sign). RPBE met it. Trends between faces are barely tested. No measured case had a halogen, a precursor or a large ligand, or was on Mo or a silicide. In all 26 whole reactions that were checked against tabulated enthalpies (of metal halides, carbonyls and RuO₄), all four methods put the way from the gaseous precursor to the film too far uphill, by a mean 1.6 to 1.9 eV a molecule (47% to 57% of the mean size). Their spread doesn't show this error, and how it's shared among the steps is unknown."]}]}